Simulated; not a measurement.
{"formula": "NH4InCl4", "space_group": "I4_1/a", "property": "Bader charges", "method": {"name": "r²SCAN+rVV10, with Bader's analysis of the density", "program": "our DFT code", "known_error": "In our tests on over 100 crystals, our DFT code's and VASP's mean charges of an element differed by 0.01 e in the median, and by about 0.3 e at most, in perchlorates, where our DFT code's match a calculation with all the electrons."}, "notes": ["A Bader charge is not an oxidation state: in a salt it's usually smaller, and in an alloy it also counts how the atoms share the space.", "Our own script averages the atoms' charges, and gives any maximum of the density on a bond between two like atoms of a non-metal or metalloid to those atoms.", "The remaining notes are on the crystal's structure and ground state.", "In a crystal of molecules, the gap in r²SCAN+rVV10 was typically 35 to 45% narrower than by G₀W₀ in our tests."], "structure": {"origin_choice": 2, "cell": {"a": 6.992, "c": 14.879}, "sites": [["N", "4a", 0, 0.25, 0.125], ["H", "16f", -0.0433, 0.1388, 0.1651], ["In", "4b", 0, 0.25, 0.625], ["Cl", "16f", 0.1684, 0.0155, 0.7105]], "relaxed_in": "r²SCAN+rVV10", "starting_structure": "a calculated one from the Materials Project"}, "values": {"mean_charges_e": {"N": -1.14, "H": 0.49, "In": 1.71, "Cl": -0.63}, "mean_basin_volumes_Å3": {"N": 14.9, "H": 2.9, "In": 16.0, "Cl": 33.5}}, "ground_state": {"method": "r²SCAN+rVV10", "program": "our DFT code", "energy_above_hull_meV_per_atom": 8, "magnetic_order": "none"}, "notes_on_the_results": {"notes": ["The basins leave out 3% of the cell, where the density is under 0.001 electrons per bohr³."]}, "run_times": {"this_property": ["Our DFT code, r²SCAN+rVV10 single point with Bader charges (20 atoms, 128 k-points): 12 s on 16 vCPUs (AMD EPYC)."]}}